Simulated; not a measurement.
{"formula": "PuVCl6", "space_group": "C2/m", "property": "electric field gradients and quadrupole couplings", "method": {"name": "r²SCAN+U+rVV10 (U = 1 eV on V)", "program": "dft", "known_error": "In our tests on 74 crystals, none a known magnet or with a U, 83 quadrupole couplings lay typically 10% from the measured ones, but small ones can be far off, and in four salts with nearly degenerate d orbitals Fe's Mössbauer splittings were mostly 1.6 to 3 times too large."}, "notes": ["The gradients are for atoms at rest. Vzz is the tensor's principal value of largest size. A coupling is the size of eQVzz/h, for the isotope's tabulated quadrupole moment Q (Stone, IAEA, INDC(NDS)-0833, 2021). A site's number counts its element's sites in the structure's order.", "Spin–orbit coupling is left out, which can move the gradients at and beside Pu. In our tests it moved some heavy elements' by next to nothing, and Bi's in Bi₂Se₃ by over half.", "The gradients are those of the magnetic state, whose order, uneven filling of the orbitals or slight distortion can give a site a gradient or an asymmetry that the structure's symmetry forbids. Where it makes a site's atoms differ, the largest is given. An NQR line leaves out the hyperfine field of that order, which would split it.", "The remaining notes are on the crystal's structure and ground state.", "A partly filled 5f shell has several states in r²SCAN, and a calculation can end in one that is up to 0.1 eV per atom above the lowest, with another gap and another ranking of the magnetic orders.", "r²SCAN puts the filled 5f levels of plutonium too high and the empty ones too low, which can close a gap, and then makes its magnetic order unreliable.", "r²SCAN+U+rVV10 can choose the wrong magnetic order, or give one to a crystal that really has none."], "caution": "Some of these results are doubtful; see the notes after them.", "structure": {"cell": {"a": 6.339, "b": 10.762, "c": 6.327, "beta": 106.59}, "sites": [["Pu", "2a", 0, 0, 0], ["V", "2d", 0, 0.5, 0.5], ["Cl", "4i", 0.2553, 0, 0.7311], ["Cl", "8j", 0.2228, 0.3419, 0.7306]], "relaxed_in": "r²SCAN+U+rVV10 (U = 1 eV on V)", "starting_structure": "a calculated one from the Alexandria database"}, "values": {"sites": {"Pu": {"Vzz_1e21_V_per_m2": null}, "V": {"Vzz_1e21_V_per_m2": 5.06, "asymmetry": 0.38, "isotope": "51V", "quadrupole_coupling_size_MHz": 6.36, "highest_NQR_line_MHz": 1.34}, "Cl1": {"Vzz_1e21_V_per_m2": 10.7, "asymmetry": 0.26, "Vzz_axis": "along its bonds to Pu and V", "isotope": "35Cl", "quadrupole_coupling_size_MHz": 21.1, "highest_NQR_line_MHz": 10.7}, "Cl2": {"Vzz_1e21_V_per_m2": -7.45, "asymmetry": 0.7, "Vzz_axis": "at 89° to its shortest bond (to V)", "isotope": "35Cl", "quadrupole_coupling_size_MHz": 14.7, "highest_NQR_line_MHz": 7.93}}}, "ground_state": {"method": "r²SCAN+U+rVV10", "program": "dft", "energy_above_hull_meV_per_atom": 82, "magnetic_order": "ferromagnetic", "kind_of_order_is_decided_in_this_method": false}, "notes_on_the_results": {"notes": ["In 10²¹ V/m², Vzz comes out as −15.8 (asymmetry 0.44) at Pu. That isn't given as a value, since the f shell may be partly filled, and this calculation can't be relied on for which of its orbitals are filled.", "By Löwdin's projections, Cl1's p orbital along the axis of Vzz holds 1.70 electrons, and the two across it 1.86 each on average; Cl2's p orbital along the axis of Vzz holds 1.87 electrons, and the two across it 1.75 each on average. These counts move charge from anions to cations, so they compare only between sites with like neighbours, and to about 0.03 electron. In our tests an imbalance of under 0.2 electron followed the gradient poorly.", "At V, a coarser mesh of k-points may change the gradient by up to a quarter, or by 0.04 × 10²¹ V/m² where it is small.", "The remaining notes are on the crystal's structure and ground state.", "The ground state's moments on plutonium are the spins alone, without the orbital moments that spin–orbit coupling brings. The real moments on plutonium, and their order, may be quite different, or they may vanish.", "The magnetic order is undecided, since the lowest states are too close to rank with confidence.", "The electrons with a U may settle in several states, and this is the lowest that a search found in this cell.", "The crystal comes out as a metal with its U, which suits insulators: a U favours moments, and an order of charges or orbitals that would open a gap can be missed."]}, "run_times": {"this_property": ["r²SCAN+U+rVV10 single point with electric field gradients (8 atoms, 13×13×13 k-mesh, spin-polarised): 7.3 min on 32 vCPUs (Intel Xeon).", "r²SCAN+U+rVV10 single point with electric field gradients (8 atoms, 840 k-points, spin-polarised): 74 s on 16 vCPUs (AMD EPYC).", "r²SCAN+U+rVV10 single point (8 atoms, 8×8×8 k-mesh, spin-polarised): 5.2 min on 16 vCPUs (Intel Xeon).", "Together these used 5.6 vCPU-hours."]}}